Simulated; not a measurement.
{"formula": "La5In4", "space_group": "C2/m", "property": "relaxed structure and formation energy", "method": {"name": "r²SCAN", "program": "dft", "known_error": "On alloys and other crystals with few anions or none in our tests, it missed measured formation enthalpies by 0.05 eV per atom and volumes by 1.5% on average. Its competing phases and elements may have used any of our builds. Put on one zero, their energies agreed within 0.13 meV per atom in nine of ten, but about one magnetic run in fifty ended in another state."}, "notes": ["The hull is built from a list of measured and predicted phases of these elements, in the same method. Most of those were relaxed by a learned potential and then loosely by DFT, which in a few left the potential's cell as it was.", "The states at the Fermi level are averaged over about 0.1 eV.", "A label such as La1 counts that element's sites, in the structure's order.", "The formation energy is relative to double hcp La and tetragonal In."], "caution": "Some of these results are doubtful; see the notes after them.", "values": {"formation_energy_eV_per_atom": -0.576, "energy_above_hull_meV_per_atom": 34, "cohesive_energy_eV_per_atom": 3.83, "band_gap_eV": 0.0, "states_at_fermi_level_per_eV_per_atom": 0.66, "unenhanced_sommerfeld_coefficient_mJ_per_K2_per_mol_of_atoms": 1.55, "density_g_per_cm3": 6.33, "volume_Å3_per_atom": 33.62, "magnetic_order": "ferromagnetic", "kind_of_order_is_decided_in_this_method": true, "net_moment_μB_per_formula_unit": 1.22, "dimensions_of_bonding": 3, "is_polar": false, "nearest_neighbours_Å": {"In–In": 2.96, "La–In": 3.32}, "neighbours": {"La1": "4 In at 3.32 Å and 8 La (4 at 3.75, 2 at 4.08 and 2 at 4.18 Å)", "La2": "7 In at 3.36 to 3.55 Å and 3 La (1 at 3.75, 1 at 3.88 and 1 at 4.08 Å)", "La3": "6 In at 3.35 to 3.57 Å and 4 La (3 at 3.75 and 1 at 4.18 Å)", "In1": "2 In at 2.96 and 2.97 Å (103° apart) and 7 La at 3.35 to 3.55 Å", "In2": "1 In at 2.96 Å and 8 La at 3.32 to 3.57 Å"}, "lowest_mixture_of_other_formulas": [{"formula": "LaIn", "space_group": "I4/mmm", "share_of_atoms": 0.556, "formation_energy_eV_per_atom": -0.66, "structure_is_from": "our own calculations"}, {"formula": "La5In3", "space_group": "I4/mcm", "share_of_atoms": 0.444, "formation_energy_eV_per_atom": -0.547, "structure_is_by_analogy": true}], "energy_above_that_mixture_meV_per_atom": 34}, "structure": {"cell": {"a": 11.773, "b": 5.007, "c": 11.255, "beta": 114.2}, "sites": [["La", "2a", 0, 0, 0], ["La", "4i", 0.0919, 0, 0.3907], ["La", "4i", 0.2502, 0, 0.8232], ["In", "4i", 0.3765, 0, 0.3877], ["In", "4i", 0.4401, 0, 0.1593]], "relaxed_in": "r²SCAN", "before_relaxation": {"source": "a calculated one from the Alexandria database", "space_group": "C2/m", "cell": {"a": 11.609, "b": 5.081, "c": 11.375, "beta": 117.52}, "sites": [["La", "2a", 0, 0, 0], ["La", "4i", 0.0968, 0, 0.4002], ["La", "4i", 0.2435, 0, 0.8297], ["In", "4i", 0.3723, 0, 0.3786], ["In", "4i", 0.4525, 0, 0.1645]]}}, "notes_on_the_results": {"notes": ["DFT reaches this structure both by itself and after a learned potential has taken the relaxation's first steps. No distortion of lower symmetry was looked for, except any that an order of spins or orbitals brings, so the crystal may be unstable against one.", "Another structure of this formula, one built by analogy with a form of Tm₅In₄, in space group P6_3/mcm, lies 19 meV per atom above the crystal.", "DFT often gives a metal weak moments that the real one lacks, so this one's may not be real."]}, "run_times": {"relaxation_and_ground_state": ["The learned potential PET-MAD, first guess at the structure, which DFT may not use (9 atoms): 11 s on 4 vCPUs (AMD EPYC).", "r²SCAN single point, 3 runs (9 atoms): from 15 s (120 k-points, light settings) to 33 s (40 k-points, spin-polarised) on 4 vCPUs (AMD EPYC), summing to 72 s.", "r²SCAN single point, 12 runs: from 10 s (9 atoms, 288 k-points) to 31 s (9 atoms, 288 k-points, spin-polarised) on 16 vCPUs (AMD EPYC), summing to 3.8 min.", "r²SCAN relaxation, 4 runs (9 atoms): from 17 s (128 k-points, 5 steps) to 44 s (128 k-points, spin-polarised, 6 steps) on 16 vCPUs (AMD EPYC), summing to 1.8 min.", "r²SCAN single point with band energies (9 atoms, 288 k-points, bands at 241 k-points, spin-polarised): 49 s on 16 vCPUs (AMD EPYC).", "Together these used 1.8 vCPU-hours."]}}